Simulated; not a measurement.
{"formula": "Cu2HgGeS4", "space_group": "Pmn2_1", "property": "point defect", "of": {"defect": "S vacancy", "site": ["S", "2a", 0, 0.3432, 0.091]}, "method": {"name": "HSE06 supercell at one k-point, with the atoms held where r²SCAN left them after a search in PBEsol, and corrected for its size", "program": "VASP 6.6.1, with our DFT code for the band gap and the permittivities, and pydefect 0.10.1 for the correction", "known_error": "Seven anion vacancies' levels were 0.5 eV from measured ones on average."}, "notes": ["Charges from +2 to −2 were calculated, in a supercell of 64 atoms whose images lie 11.9 Å apart. There, at one mean-value k-point, away from Γ, VASP relaxed 14 defect structures with PBEsol, and then, with r²SCAN, the best at each charge that the defect held. A relaxation stops, often at its first step in the second functional, once it is predicted to gain under 4 meV more in the first or 8 meV in the second, and that gain is counted. One that runs out of steps may have up to 50 meV left. The size correction (after Kumagai and Oba) uses a static permittivity of 11.6 to 15.2 by axis, from our DFT code's perturbation theory with r²SCAN. That functional gives this crystal a direct gap of only 0.36 eV, so the permittivity is a rough one, from a coarse k-mesh that avoids the points of high symmetry. Of three sites it is on the one that is lowest at a charge of +2, by 0.01 and 0.18 eV in PBEsol. Its other charges were started only there, and on another site its levels may differ.", "Only the nearest neighbours are listed, so longer bonds may be left out.", "The remaining notes are on the crystal's structure and ground state.", "r²SCAN puts Cu's and Ag's filled d levels too high, so such a compound's gap is typically 0.6 to 1.1 eV too narrow, and can close."], "caution": "Some of these results are doubtful; see the notes after them.", "structure": {"cell": {"a": 7.704, "b": 6.544, "c": 6.316}, "sites": [["Cu", "4b", 0.2495, 0.1698, 0], ["Hg", "2a", 0, 0.3448, 0.4947], ["Ge", "2a", 0, 0.6776, 0.0033], ["S", "2a", 0, 0.3432, 0.091], ["S", "2a", 0, 0.7088, 0.6479], ["S", "4b", 0.2297, 0.8446, 0.1382]], "relaxed_in": "r²SCAN", "starting_structure": "a calculated one from the Materials Project"}, "values": {"host_band_gap_eV": 1.19, "stable_charges": [0, -1], "transition_levels": [{"charges": "0/-1", "above_valence_band_eV": 1.15, "below_conduction_band_eV": 0.03}]}, "ground_state": {"method": "r²SCAN", "program": "our DFT code", "energy_above_hull_meV_per_atom": 1, "magnetic_order": "none"}, "notes_on_the_results": {"notes": ["VASP then ran HSE06 on three of the defect's structures and on the perfect cell, with the atoms held. Those are the states that were stable in r²SCAN or might become so, and the hybrid hasn't tested any other charge. The valence-band top is the perfect cell's highest level, moved by r²SCAN's step from its k-point to the true top, and the gap of 1.2 eV is HSE06's by our DFT code. These values leave out spin–orbit coupling, which narrows the ground state's gap by 0.02 eV.", "As the Fermi level rises through the gap, the defect's charge goes from 0 to −1. (0/−1) lies 1.15 eV above the valence-band top and 0.03 eV below the conduction-band bottom. No positive state was found to be stable in the gap.", "Counting from the valence-band top, the study from r²SCAN's energies, in the same gap, has (0/−1) at 1.01 eV.", "At a charge of 0, one Hg atom nearby moves 1.0 Å towards the site, and then has 1 Ge at 2.70 Å and 3 S at 2.86 to 2.96 Å. At a charge of −1, with one unpaired electron and 50% of the atoms' spin on one Hg, one Ge and one S, one Hg atom nearby moves 1.9 Å towards the site, and then has 2 Cu at 2.79 Å, 1 Ge at 2.85 Å and 2 S at 3.31 Å.", "The level (0/−1) lies so near the conduction-band bottom that the charge −1 may not be stable.", "Another form of this crystal is 2 meV per atom lower, so this one may be unstable to a distortion that this supercell can't hold."]}, "run_times": {"this_property": ["Our DFT code, r²SCAN single point (16 atoms, 36 k-points): 14 s on 4 vCPUs (AMD EPYC).", "Our DFT code, HSE06 single point with band energies (16 atoms, 54 k-points, bands at 1 k-point): 3.7 min on 16 vCPUs (AMD EPYC).", "Our DFT code, r²SCAN single point with band energies (16 atoms, 64 k-points, bands at 4 k-points): 24 s on 4 vCPUs (AMD EPYC).", "Our DFT code, r²SCAN DFPT permittivity and Born charges with their ground state (16 atoms, 36 k-points): 5.1 min on 16 vCPUs (AMD EPYC).", "Our DFT code, r²SCAN DFPT Γ-point phonons with their ground state (16 atoms, 36 k-points): 39 min on 16 vCPUs (AMD EPYC).", "pydefect, finite-size charge corrections, 15 runs: 1 to 4 s each on 4 vCPUs, summing to 39 s.", "Its runs, timed or not, include those on the perfect crystal, and the semilocal search for the defect's structures."]}}